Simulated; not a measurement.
{"formula": "AmV2O5", "space_group": "Pmmn", "property": "refractive index and optical absorption", "method": {"name": "r²SCAN+U by independent particles, moved to HSE06's gap, without excitons, local fields, phonons or spin–orbit coupling", "program": "dft"}, "notes": ["HSE06 can hold up moments and open a false gap in a compound that is really a metal, as many with one d electron or a mixed valence are.", "Coordinates of k are in the reciprocal axes of the conventional cell.", "The remaining notes are on the crystal's structure and ground state.", "Nearly all the compounds of Am from which the hull is built are copies of like elements' compounds, so a missing competing phase is likelier than usual.", "A partly filled 5f shell has several states in r²SCAN, and a calculation can end in one that is up to 0.1 eV per atom above the lowest, with another gap and another ranking of the magnetic orders. In our tests against measurement, r²SCAN bound trivalent americium too weakly, by about 0.8 eV for each Am atom, and tetravalent by 0.4. So it can make americium divalent where it really isn't.", "The ground state's moments on americium are the spins alone, without the orbital moments that spin–orbit coupling brings. In trivalent americium, the usual kind, the orbital moment cancels the spin, so americium may really have no moment.", "r²SCAN puts the filled 5f levels of americium too high and the empty ones too low, so the real gap may be much wider than r²SCAN's, as it was by 1.5 to 2 eV in our tests of three dioxides.", "r²SCAN+U can choose the wrong magnetic order, or give one to a crystal that really has none."], "caution": "Some of these results are doubtful; see the notes after them.", "values": {"refractive_index_at_589_nm": null, "onset_of_direct_absorption_at_1_per_μm_eV": null}, "structure": {"origin_choice": 2, "cell": {"a": 3.609, "b": 11.477, "c": 5.025}, "sites": [["Am", "2a", 0.25, 0.25, 0.1341], ["V", "4e", 0.25, 0.5952, 0.3919], ["O", "2b", 0.25, 0.75, 0.5509], ["O", "4e", 0.25, 0.0758, 0.461], ["O", "4e", 0.25, 0.6253, 0.0621]], "relaxed_in": "r²SCAN+U (U = 1 eV on V)", "starting_structure": "a guess, made by putting other elements into another crystal's structure, with its cell estimated from like compounds, by learned potentials and a fit to DFT's volumes"}, "ground_state": {"method": "r²SCAN+U", "program": "dft", "energy_above_hull_meV_per_atom": 52, "magnetic_order": "ferromagnetic"}, "notes_on_the_results": {"notes": ["The unshifted direct gap is under 0.15 eV. The dipoles grow as one over that gap, and a shift doesn't shrink them, so the absorption near the edge can be far too high. So none of the figures in these notes is given as a value.", "Optical spectrum by independent particles, in the DFT code with r²SCAN+U, without excitons, local fields, phonons or spin–orbit coupling. Every transition is moved up by 0.42 eV, which makes the least direct gap 0.51 eV, as in HSE06. The band gap in HSE06 is 0.46 eV, and without phonons nothing is absorbed between the two.", "The transition across r²SCAN+U's least direct gap, at a point near k = (0.27, 0, 0.5), is weak: its Kane energy 2|p|²/m is 0.04 eV, as a mean over polarisations (0.12 along a, 0.00 along b and 0.00 along c). No transition at that point up to 3.0 eV higher has a mean Kane energy of 1 eV.", "Averaged over polarisations, absorption reaches 1 per μm (10⁴ cm⁻¹) at 0.51 eV, which is 0.05 eV above the band gap of 0.46 eV, and 10 per μm at 0.63 eV. At 589 nm (2.10 eV) it is 20 per μm.", "Some polarisation reaches 1 per μm at 0.51 eV, and at 0.60 eV all of them do, a spread of 0.09 eV. By axis, it is first reached at 0.51 eV along a, 0.60 eV along b and 0.54 eV along c.", "Up to 8 eV, the mean ε₂, smoothed by 0.1 eV, has a peak of 15 at 0.7 eV.", "With the ions held, the mean permittivity is 14.69 in the static limit, for a long-wave index of 3.83 and a birefringence of 0.567. At 589 nm the mean refractive index is 1.85 (1.76 along a, 1.74 along b and 2.03 along c), with a birefringence of 0.289. That photon's energy lies above the direct gap, so the index there is the real part of a complex one, and can change fast with the wavelength. The mean index doesn't rise from 656 nm to 486, where it is 1.62 and 1.49, so it has no Abbe number.", "Sunlight (AM1.5G) offers 66.8 mA/cm² above the band gap of 0.46 eV, of which a film 500 nm thick on a mirror, with no reflection at its front, absorbs 66.3 by direct transitions. With only the radiative loss of a perfect absorber with that gap, the film's efficiency would be 12.6%.", "The shift exceeds the gap that it corrects, so the strength of the absorption near the edge is uncertain. In a magnet one shift for all transitions is crude, and those within an ion's own shell, which colour many such crystals, are missing. With Am, spin–orbit coupling could lower the edge by anything from almost nothing to about 1.2 eV, and no value from this spectrum is corrected for that. If p, d or f levels of Am form a band edge, spin–orbit coupling mixes them, which can brighten a weak or forbidden transition, though not one that parity forbids, and can shrink the spread between polarisations. r²SCAN+U misplaces the f levels of Am, so the transitions from or to them are unreliable."], "on_the_method": {"known_error": "Our tests don't cover a spectrum that fails its checks."}}, "run_times": {"this_property": ["HSE06 single point with band energies, 6 runs (16 atoms, 32 k-points, spin-polarised): from 7.7 min to 15 min (both of those: bands at 8 k-points) on 16 vCPUs (Intel Xeon), summing to 69 min.", "PBEsol+U single point, 2 runs (16 atoms, 18 k-points, spin-polarised): 16 to 21 s each on 4 vCPUs (Intel Xeon).", "PBEsol+U search for the lowest filling of the orbitals (16 atoms, 18 k-points, spin-polarised, light settings): 53 s on 4 vCPUs (Intel Xeon).", "r²SCAN+U single point with independent-particle optics, 2 runs (16 atoms, 216 k-points, spin-polarised): 57 s (1 k-point for the optics, 63 empty bands) and 32 min (91 empty bands, k·p interpolation between the k-points) on 16 vCPUs (Intel Xeon).", "Together these used 27 vCPU-hours."]}}